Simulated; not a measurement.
{"formula": "CuSbS2", "space_group": "P-1", "property": "band gap", "method": {"name": "HSE06, without phonons or spin–orbit coupling, but for the values that name the coupling", "program": "dft", "known_error": "In our tests on 80 compounds of Cu or Ag, HSE06 missed the measured gap by 0.35 eV on average, and was usually too narrow."}, "notes": ["HSE06's band edges were sought on its k-mesh, at points where the ground state's bands lie at or near their edges, and where its own levels pointed to a narrower gap. So a place that symmetry doesn't fix is usually taken from those bands, and is only rough.", "The change that spin–orbit coupling makes to the gap is from HSE06 made self-consistent with it.", "Coordinates of k are in the reciprocal axes of the conventional cell."], "values": {"band_gap_eV": 1.2, "gap_type": "indirect", "valence_top_at": "near k = (0.4, −0.4, 0)", "conduction_bottom_at": "near k = (0.45, 0.51, −0.4)", "least_direct_gap_eV": 1.29, "least_direct_gap_at": "zone-boundary point k = (0.5, −0.5, 0)", "band_gap_with_spin_orbit_eV": 1.2, "least_direct_gap_with_spin_orbit_eV": 1.27}, "measured": ["Measured on CuSbS2 (phase not stated): band gap 1.55 eV (300 K, indirect, optical absorption).", "Measured on CuSbS2 (Pnma): band gap 1.5 eV.", "Measured on CuSbS2 (orthorhombic chalcostibite, Pnma): smallest direct gap 1.41 eV (powder, UV-VIS-NIR diffuse reflectance).", "Measured on CuSbS2 (Pnma): smallest direct gap 1.6 eV (300 K, optical absorption).", "Measured on CuSbS2 (phase not stated): smallest direct gap 1.69 eV (4 K, optical absorption)."], "structure": {"cell": {"a": 5.721, "b": 5.837, "c": 6.622, "alpha": 118.34, "beta": 102.49, "gamma": 98.08}, "sites": [["Cu", "2i", 0.0432, 0.029, 0.3368], ["Sb", "2i", 0.4094, 0.6387, 0.7818], ["S", "2i", 0.1841, 0.3661, 0.29], ["S", "2i", 0.3407, 0.1854, 0.734]], "relaxed_in": "r²SCAN+rVV10", "starting_structure": "a calculated one from the Alexandria database"}, "ground_state": {"method": "r²SCAN+rVV10", "program": "dft", "energy_above_hull_meV_per_atom": 137, "band_gap_eV": 0.67, "band_gap_with_spin_orbit_eV": 0.67, "magnetic_order": "none"}, "notes_on_the_results": {"notes": ["The remaining notes are on the crystal's structure and ground state.", "Another structure of this formula, a measured one (COD 9009503) in space group Pnma, lies 135 meV per atom below the crystal."]}, "run_times": {"this_property": ["HSE06 single point with band energies, 2 runs (8 atoms): 8 s (3×3×3 k-mesh, bands at 4 k-points) and 31 s (100 k-points, bands at 10 k-points) on 16 vCPUs (AMD EPYC).", "HSE06+SOC single point with band energies (8 atoms, 3×3×3 k-mesh, bands at 4 k-points): 2.8 min on 16 vCPUs (Intel Xeon).", "Together these used 56 vCPU-minutes."]}}